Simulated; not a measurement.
{"formula": "HgBi2", "space_group": "C2/c", "property": "Bader charges", "method": {"name": "r²SCAN+rVV10, with Bader's analysis of the density", "program": "our DFT code", "known_error": "In our tests on over 100 crystals, our DFT code's and VASP's mean charges of an element differed by 0.01 e in the median, and by about 0.3 e at most, in perchlorates, where our DFT code's match a calculation with all the electrons."}, "notes": ["A Bader charge is not an oxidation state: in a salt it's usually smaller, and in an alloy it also counts how the atoms share the space.", "Our own script averages the atoms' charges, and gives any maximum of the density on a bond between two like atoms of a non-metal or metalloid to those atoms.", "Electrons between the atoms, as in an electride, count as an atom's unless the density has a maximum there.", "The values leave out spin–orbit coupling."], "structure": {"cell": {"a": 18.816, "b": 3.27, "c": 6.267, "beta": 103.73}, "sites": [["Hg", "4c", 0.25, 0.25, 0], ["Bi", "8f", 0.0894, 0.1077, 0.7986]], "relaxed_in": "r²SCAN+rVV10", "starting_structure": "a calculated one from the Alexandria database"}, "values": {"mean_charges_e": {"Hg": -0.1, "Bi": 0.05}, "mean_basin_volumes_Å3": {"Hg": 29.0, "Bi": 32.3}}, "ground_state": {"method": "r²SCAN+rVV10", "program": "our DFT code", "energy_above_hull_meV_per_atom": 63, "magnetic_order": "none"}, "notes_on_the_results": {"notes": ["The remaining notes are on the crystal's structure and ground state.", "The crystal's relaxation began in space group P-1 with 6 atoms in the primitive cell, and ended within 0.03 Å of the higher symmetry of space group C2/c."]}, "run_times": {"this_property": ["Our DFT code, r²SCAN+rVV10 single point with Bader charges (6 atoms, 520 k-points): 18 s on 16 vCPUs (AMD EPYC)."]}}